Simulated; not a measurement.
{"material": "ZrGa₂ on β-Ga₂O₃(001)", "family": "contacts to zinc oxide and gallium oxide", "design": {"semiconductor": "beta-Ga2O3", "face": "(001)", "contact": "ZrGa2"}, "name": "ZrGa₂ on β-Ga₂O₃(001)", "semiconductor": "beta-Ga2O3", "semiconductor_face": "(001)", "contact": "ZrGa2", "contact_structure": "relaxed from COD 1522709", "contact_space_group": "Cmmm", "spin": "none, so any magnetic order is left out", "terminating_element": null, "segregated_element": null, "method": "Periodic cells of alternating semiconductor and contact, each with two interfaces and its own orientation of the contact, which takes the strain. The learned potential PET-MAD chose each cell's endings and arrangement. The DFT code then relaxed all but the semiconductor's middle in r²SCAN (PAW, 480 eV). A barrier joins r²SCAN's Fermi level to the bulk's HSE06 band edges through the electrostatic potential in that middle. It and the interface energy are means of the cell's two interfaces. The interface energy is against the bulk semiconductor and the strained contact, whose strain energy is the learned potential's, at the chemical potentials given, which are in the middle of any range that is left free, and against the pure element for any added atoms. That with no reservoir has each cell at the potentials that favour it least, of those that the two crystals allow. A relaxation has settled once its forces are under 0.12 eV/Å and the next step promises under 0.03 eV, or once they are under 0.35 eV/Å and two steps have gained under 0.03 eV.", "check_against_measurements": {"summary": "This method failed its comparison with measurements on such contacts. Against published electron barriers of 28 contacts on ZnO and β-Ga₂O₃, it was 0.57 eV off (root mean square), and 0.28 eV too low on average. The difference between two contacts was 0.75 eV off, which is worse than the 0.25 eV of predicting none, as it makes barriers vary with the metal far more than measured ones do. Compounds and interface energies are unchecked. That comparison came before the search was made to favour stoichiometric faces, and a rerun of most of its cases was still worse than predicting none. The calculated gaps of ZnO and β-Ga₂O₃ are only 2.50 and 4.19 eV, against a measured 3.35 (as quoted in Allen's thesis, University of Canterbury, 2008) and 4.88 (as quoted by Mock et al., Physical Review B 96, 245205, 2017), so hole barriers are probably too low. So these values are this method's, and aren't known to be a real contact's.", "properties": {}}, "notes": ["every interface is clean and at 0 K; the search lets the outer 3 to 4 Å of each crystal mix, which for a reactive metal can take up most or all of the contact, as that may be only 11 Å thick", "the search is short and can miss the lowest arrangement, and the barriers have no image lowering or band bending", "the k-mesh is shifted to leave out the zone's centre, so states at a band's very edge aren't sampled; a negative barrier means that the Fermi level lies in the band, and its size is rough", "in choosing the cells, any more or less O than a stoichiometric face has was priced at whichever end of the semiconductor's range of chemical potentials favours it least"], "caution": "Some of these results are doubtful; see the notes after them.", "electron_barrier_eV": -0.03, "hole_barrier_eV": 4.21, "hse06_band_gap_eV": 4.19, "interface_energy_J_per_m2": -0.28, "interface_energy_with_no_reservoir_J_per_m2": 0.55, "values_are": "means over the cells", "cells_without_a_result": 0, "barrier_standard_error_eV": 0.16, "barrier_standard_error_is": "from the difference between a cell's two interfaces", "chemical_potentials_against_the_elements_eV": {"Ga": -0.46, "O": -3.17, "Zr": -0.93}, "cells": [{"contact_face": "(001)", "contact_strains_percent": [3.3, -6.6], "area_angstrom2": 74.5, "formula": "Ga102O106Zr24", "electron_barrier_eV": -0.05, "hole_barrier_eV": 4.24, "interface_energy_J_per_m2": -0.29, "rough_electron_barriers_at_the_semiconductors_upper_and_lower_faces_from_the_field_in_its_middle_eV": [0.1, -0.21], "k_mesh": [4, 2, 1], "largest_force_eV_per_angstrom": 0.151, "relaxation_settled": true, "thickest_mixed_layer_angstrom": 0.5, "contact_atoms": 62, "contact_atoms_over_3.6_angstrom_from_the_semiconductors": 32, "structure_from_the_learned_potential": {"lattice_angstrom": [[-1.519, 6.128, 0.0], [-12.153, 0.0, 0.0], [2.854, 2.714, 39.043]], "species": ["Ga", "Ga", "Ga", "Ga", "Ga", "Ga", "Ga", "Ga", "Ga", "Ga", "Zr", "Ga", "Zr", "Zr", "Zr", "O", "Zr", "Zr", "O", "O", "O", "O", "O", "O", "O", "O", "O", "Ga", "O", "Ga", "Ga", "Ga", "O", "O", "Ga", "Ga", "Ga", "Ga", "O", "O", "O", "O", "O", "O", "O", "O", "Ga", "Ga", "Ga", "Ga", "O", "O", "O", "O", "Ga", "Ga", "Ga", "Ga", "O", "O", "O", "O", "O", "O", "O", "O", "Ga", "Ga", "Ga", "Ga", "O", "O", "O", "O", "Ga", "Ga", "Ga", "Ga", "O", "O", "O", "O", "O", "O", "O", "O", "Ga", "Ga", "Ga", "Ga", "O", "O", "O", "O", "Ga", "Ga", "Ga", "Ga", "O", "O", "O", "O", "O", "O", "O", "O", "Ga", "Ga", "Ga", "Ga", "O", "O", "O", "O", "Ga", "Ga", "Ga", "Ga", "O", "O", "O", "O", "O", "O", "O", "O", "Ga", "Ga", "Ga", "Ga", "O", "O", "O", "O", "Ga", "Ga", "Ga", "Ga", "O", "O", "O", "O", "O", "O", "O", "O", "Ga", "Ga", "Ga", "Ga", "O", "O", "O", "O", "Ga", "Ga", "Ga", "Ga", "O", "O", "O", "O", "O", "O", "O", "O", "Ga", "Ga", "Ga", "Ga", "O", "O", "O", "Ga", "Ga", "Ga", "Ga", "O", "O", "O", "O", "O", "O", "O", "O", "O", "Zr", "Ga", "Zr", "Zr", "O", "Zr", "Zr", "Zr", "Ga", "Ga", "Ga", "Ga", "Ga", "Ga", "Ga", "Ga", "Ga", "Ga", "Ga", "Zr", "Zr", "Zr", "Zr", "Zr", "Zr", "Ga", "Ga", "Ga", "Ga", "Ga", "Ga", "Ga", "Ga", "Ga", "Ga", "Ga", "Ga", "Zr", "Zr", "Zr", "Zr", "Zr", "Zr", "Ga", "Ga", "Ga"], "cartesian_positions_angstrom": [[-4.812, 2.638, -15.395], [-8.169, 0.38, -15.403], [-1.739, 1.999, -15.37], [-13.062, 4.526, -15.285], [-10.924, 1.125, -15.295], [-10.433, 4.033, -15.243], [-4.36, 5.387, -15.105], [-7.586, 3.34, -15.109], [-5.506, 0.055, -14.981], [-0.862, 0.287, -13.692], [-2.971, 3.616, -13.341], [-8.875, 1.659, -13.312], [-11.793, 2.699, -13.159], [-6.036, 2.559, -12.839], [-12.12, 5.683, -12.676], [-4.008, 1.843, -12.681], [-8.846, 5.211, -12.669], [-3.205, 0.076, -12.135], [-1.3, 3.795, -12.0], [-10.673, 4.13, -11.894], [-4.652, 4.078, -11.884], [-7.445, 3.916, -11.844], [-9.05, 6.03, -10.76], [-10.683, 0.033, -10.723], [-1.729, 0.155, -10.694], [-4.5, 0.035, -10.609], [-6.035, 2.274, -10.238], [-1.48, 3.348, -10.182], [-12.107, 2.3, -10.161], [-10.588, 3.362, -10.16], [-4.539, 3.411, -10.112], [-7.576, 3.325, -10.094], [-9.096, 2.301, -10.025], [-3.031, 2.393, -9.956], [-12.208, 0.42, -9.596], [-9.106, 0.394, -9.591], [-6.069, 0.372, -9.564], [-3.058, 0.515, -9.298], [-1.55, 4.685, -8.907], [-10.629, 4.663, -8.858], [-7.569, 4.636, -8.812], [-4.569, 4.669, -8.775], [-7.581, 0.615, -8.21], [-10.638, 0.612, -8.181], [-1.489, 0.637, -8.12], [-4.588, 0.636, -8.097], [-12.148, 4.871, -7.433], [-9.114, 4.833, -7.413], [-3.036, 4.826, -7.405], [-6.084, 4.83, -7.38], [-12.144, 2.937, -7.244], [-6.091, 2.902, -7.226], [-9.113, 2.91, -7.207], [-3.037, 2.912, -7.174], [-10.636, 1.933, -6.832], [-7.605, 1.914, -6.824], [-1.496, 1.977, -6.784], [-4.57, 1.966, -6.771], [-1.514, 5.178, -6.294], [-10.629, 5.208, -6.29], [-7.605, 5.207, -6.277], [-4.556, 5.198, -6.273], [-10.64, 1.488, -5.069], [-7.595, 1.479, -5.063], [-4.56, 1.477, -5.038], [-1.514, 1.48, -5.049], [-1.519, 4.751, -4.484], [-10.634, 4.751, -4.484], [-7.596, 4.751, -4.484], [-4.557, 4.751, -4.484], [-12.153, 3.757, -4.196], [-9.115, 3.757, -4.196], [-6.076, 3.757, -4.196], [-3.038, 3.757, -4.196], [-12.153, 1.848, -3.866], [-9.115, 1.848, -3.866], [-6.076, 1.848, -3.866], [-3.038, 1.848, -3.866], [-1.519, 6.085, -3.178], [-10.634, 6.085, -3.178], [-7.596, 6.085, -3.178], [-4.557, 6.085, -3.178], [-10.634, 2.013, -2.462], [-7.596, 2.013, -2.462], [-4.557, 2.013, -2.462], [-1.519, 2.013, -2.462], [-10.634, 0.123, -1.775], [-7.596, 0.123, -1.775], [-4.557, 0.123, -1.775], [-1.519, 0.123, -1.775], [-12.153, 4.341, -1.445], [-9.115, 4.341, -1.445], [-6.076, 4.341, -1.445], [-3.038, 4.341, -1.445], [-10.634, 3.348, -1.156], [-7.596, 3.348, -1.156], [-4.557, 3.348, -1.156], [-1.519, 3.348, -1.156], [-12.153, 0.476, -0.616], [-9.115, 0.476, -0.616], [-6.076, 0.476, -0.616], [-3.038, 0.476, -0.616], [-10.634, 2.88, 0.616], [-7.596, 2.88, 0.616], [-4.557, 2.88, 0.616], [-1.519, 2.88, 0.616], [-12.153, 0.008, 1.156], [-9.115, 0.008, 1.156], [-6.076, 0.008, 1.156], [-3.038, 0.008, 1.156], [-12.153, 5.143, 1.445], [-9.115, 5.143, 1.445], [-6.076, 5.143, 1.445], [-3.038, 5.143, 1.445], [-12.153, 3.233, 1.775], [-9.115, 3.233, 1.775], [-6.076, 3.233, 1.775], [-3.038, 3.233, 1.775], [-12.153, 1.343, 2.462], [-9.115, 1.343, 2.462], [-6.076, 1.343, 2.462], [-3.038, 1.343, 2.462], [-10.634, 3.399, 3.178], [-7.596, 3.399, 3.178], [-4.557, 3.399, 3.178], [-1.519, 3.399, 3.178], [-10.634, 1.509, 3.866], [-7.596, 1.509, 3.866], [-4.557, 1.509, 3.866], [-1.519, 1.509, 3.866], [-12.153, 5.727, 4.196], [-9.115, 5.727, 4.196], [-6.076, 5.727, 4.196], [-3.038, 5.727, 4.196], [-10.634, 4.734, 4.484], [-7.596, 4.734, 4.484], [-4.557, 4.734, 4.484], [-1.519, 4.734, 4.484], [-12.153, 1.87, 5.052], [-9.114, 1.879, 5.043], [-6.074, 1.873, 5.057], [-3.04, 1.871, 5.06], [-10.632, 4.288, 6.278], [-7.593, 4.292, 6.284], [-4.562, 4.278, 6.282], [-1.521, 4.264, 6.272], [-9.116, 1.401, 6.787], [-12.153, 1.406, 6.805], [-6.07, 1.433, 6.817], [-3.037, 1.424, 6.819], [-7.591, 0.447, 7.188], [-10.631, 0.43, 7.193], [-1.523, 0.431, 7.199], [-4.556, 0.457, 7.244], [-3.034, 4.632, 7.394], [-9.116, 4.66, 7.405], [-6.083, 4.646, 7.411], [-12.151, 4.628, 7.404], [-9.113, 2.739, 8.111], [-12.147, 2.723, 8.142], [-6.08, 2.74, 8.175], [-3.046, 2.737, 8.182], [-1.497, 4.815, 8.799], [-4.587, 4.838, 8.819], [-10.635, 4.812, 8.828], [-7.583, 4.859, 8.84], [-10.597, 2.901, 9.491], [-7.64, 2.916, 9.496], [-1.522, 2.944, 9.546], [-4.548, 3.007, 9.594], [-1.513, 1.02, 10.051], [-7.624, 1.001, 10.055], [-10.648, 1.007, 10.085], [-4.562, 6.158, 10.079], [-1.526, 6.095, 10.109], [-6.076, 0.05, 10.114], [-10.651, 6.092, 10.143], [-4.543, 1.127, 10.221], [-9.104, 3.314, 10.652], [-12.097, 3.25, 10.662], [-6.182, 3.326, 10.681], [-2.999, 3.498, 10.691], [-4.776, 5.478, 11.822], [-1.336, 5.295, 11.824], [-10.817, 5.543, 11.951], [-7.45, 5.764, 11.986], [-6.334, 4.001, 12.546], [-9.182, 2.819, 12.571], [-11.918, 3.68, 12.588], [-3.03, 4.317, 12.668], [-4.553, 2.934, 12.706], [-4.331, 0.979, 12.928], [-10.921, 0.533, 13.176], [-9.214, 5.658, 13.337], [-1.538, 1.622, 13.344], [-7.187, 2.044, 14.167], [-4.691, 5.778, 15.097], [-11.755, 2.16, 15.256], [-1.694, 5.183, 15.247], [-8.245, 4.016, 15.305], [-11.203, 4.719, 15.324], [-2.647, 2.785, 15.404], [-9.136, 1.115, 15.437], [-5.776, 0.394, 15.463], [-5.312, 3.239, 15.566], [-12.769, 3.463, 17.557], [-9.245, 5.488, 17.438], [-4.109, 1.4, 17.477], [-10.89, 0.358, 17.452], [-7.294, 2.346, 17.462], [-3.647, 4.502, 17.5], [-1.416, 0.926, 16.926], [-10.039, 2.924, 17.548], [-6.434, 4.921, 17.542], [-11.82, 1.859, 19.622], [-8.238, 3.962, 19.516], [-4.649, 6.034, 19.578], [-11.166, 4.728, 19.596], [-6.065, 0.601, 19.524], [-2.55, 2.656, 19.576], [-1.756, 5.275, 19.603], [-8.926, 1.115, 19.553], [-5.31, 3.184, 19.546], [-12.822, 3.47, 21.684], [-9.149, 5.498, 21.607], [-4.165, 1.405, 21.682], [-10.784, 0.369, 21.786], [-7.273, 2.366, 21.535], [-3.702, 4.43, 21.623], [-1.417, 0.889, 21.686], [-10.034, 2.948, 21.674], [-6.424, 4.945, 21.723]]}, "structure_relaxed_in_r2scan": {"lattice_angstrom": [[-1.519, 6.128, 0.0], [-12.153, 0.0, 0.0], [2.97, 2.695, 39.056]], "species": ["Ga", "Ga", "Ga", "Ga", "Ga", "Ga", "Ga", "Ga", "Ga", "Ga", "Zr", "Ga", "Zr", "Zr", "Zr", "O", "Zr", "Zr", "O", "O", "O", "O", "O", "O", "O", "O", "O", "Ga", "O", "Ga", "Ga", "Ga", "O", "O", "Ga", "Ga", "Ga", "Ga", "O", "O", "O", "O", "O", "O", "O", "O", "Ga", "Ga", "Ga", "Ga", "O", "O", "O", "O", "Ga", "Ga", "Ga", "Ga", "O", "O", "O", "O", "O", "O", "O", "O", "Ga", "Ga", "Ga", "Ga", "O", "O", "O", "O", "Ga", "Ga", "Ga", "Ga", "O", "O", "O", "O", "O", "O", "O", "O", "Ga", "Ga", "Ga", "Ga", "O", "O", "O", "O", "Ga", "Ga", "Ga", "Ga", "O", "O", "O", "O", "O", "O", "O", "O", "Ga", "Ga", "Ga", "Ga", "O", "O", "O", "O", "Ga", "Ga", "Ga", "Ga", "O", "O", "O", "O", "O", "O", "O", "O", "Ga", "Ga", "Ga", "Ga", "O", "O", "O", "O", "Ga", "Ga", "Ga", "Ga", "O", "O", "O", "O", "O", "O", "O", "O", "Ga", "Ga", "Ga", "Ga", "O", "O", "O", "O", "Ga", "Ga", "Ga", "Ga", "O", "O", "O", "O", "O", "O", "O", "O", "Ga", "Ga", "Ga", "Ga", "O", "O", "O", "Ga", "Ga", "Ga", "Ga", "O", "O", "O", "O", "O", "O", "O", "O", "O", "Zr", "Ga", "Zr", "Zr", "O", "Zr", "Zr", "Zr", "Ga", "Ga", "Ga", "Ga", "Ga", "Ga", "Ga", "Ga", "Ga", "Ga", "Ga", "Zr", "Zr", "Zr", "Zr", "Zr", "Zr", "Ga", "Ga", "Ga", "Ga", "Ga", "Ga", "Ga", "Ga", "Ga", "Ga", "Ga", "Ga", "Zr", "Zr", "Zr", "Zr", "Zr", "Zr", "Ga", "Ga", "Ga"], "cartesian_positions_angstrom": [[-4.864, 2.6, -15.394], [-8.281, 0.398, -15.404], [-1.938, 1.924, -15.38], [-13.22, 4.495, -15.312], [-10.942, 1.131, -15.261], [-10.52, 4.008, -15.253], [-4.501, 5.368, -15.089], [-7.679, 3.294, -15.109], [-5.619, 0.015, -14.973], [-0.895, 0.253, -13.798], [-3.028, 3.641, -13.388], [-8.901, 1.647, -13.257], [-11.876, 2.71, -13.15], [-6.001, 2.685, -12.875], [-12.188, 5.66, -12.756], [-4.055, 1.84, -12.608], [-8.906, 5.054, -12.755], [-3.13, 0.144, -12.145], [-1.33, 3.774, -11.972], [-10.707, 4.092, -11.875], [-4.608, 4.13, -11.83], [-7.416, 3.992, -11.8], [-9.047, 6.02, -10.77], [-10.687, 0.029, -10.722], [-1.69, 0.196, -10.626], [-4.44, 0.059, -10.546], [-6.026, 2.3, -10.146], [-1.479, 3.362, -10.17], [-12.106, 2.324, -10.044], [-10.584, 3.357, -10.153], [-4.528, 3.427, -10.103], [-7.565, 3.336, -10.089], [-9.083, 2.312, -9.969], [-3.024, 2.424, -9.859], [-12.189, 0.425, -9.608], [-9.088, 0.377, -9.683], [-6.062, 0.37, -9.631], [-3.048, 0.529, -9.283], [-1.536, 4.688, -8.856], [-10.618, 4.669, -8.837], [-7.561, 4.648, -8.787], [-4.554, 4.664, -8.725], [-7.565, 0.612, -8.194], [-10.635, 0.615, -8.155], [-1.496, 0.638, -8.059], [-4.561, 0.635, -8.04], [-12.14, 4.89, -7.447], [-9.108, 4.858, -7.434], [-3.026, 4.846, -7.404], [-6.08, 4.854, -7.383], [-12.136, 2.958, -7.156], [-6.09, 2.926, -7.142], [-9.107, 2.93, -7.137], [-3.028, 2.942, -7.072], [-10.628, 1.937, -6.838], [-7.601, 1.911, -6.838], [-1.491, 1.986, -6.775], [-4.564, 1.979, -6.767], [-1.503, 5.196, -6.266], [-10.62, 5.22, -6.268], [-7.606, 5.218, -6.252], [-4.553, 5.212, -6.241], [-10.637, 1.507, -5.044], [-7.595, 1.499, -5.042], [-4.559, 1.496, -5.009], [-1.512, 1.496, -5.016], [-1.519, 4.751, -4.484], [-10.634, 4.751, -4.484], [-7.596, 4.751, -4.484], [-4.557, 4.751, -4.484], [-12.153, 3.757, -4.196], [-9.115, 3.757, -4.196], [-6.076, 3.757, -4.196], [-3.038, 3.757, -4.196], [-12.153, 1.848, -3.866], [-9.115, 1.848, -3.866], [-6.076, 1.848, -3.866], [-3.038, 1.848, -3.866], [-1.519, 6.085, -3.178], [-10.634, 6.085, -3.178], [-7.596, 6.085, -3.178], [-4.557, 6.085, -3.178], [-10.634, 2.013, -2.462], [-7.596, 2.013, -2.462], [-4.557, 2.013, -2.462], [-1.519, 2.013, -2.462], [-10.634, 0.123, -1.775], [-7.596, 0.123, -1.775], [-4.557, 0.123, -1.775], [-1.519, 0.123, -1.775], [-12.153, 4.341, -1.445], [-9.115, 4.341, -1.445], [-6.076, 4.341, -1.445], [-3.038, 4.341, -1.445], [-10.634, 3.348, -1.156], [-7.596, 3.348, -1.156], [-4.557, 3.348, -1.156], [-1.519, 3.348, -1.156], [-12.153, 0.476, -0.616], [-9.115, 0.476, -0.616], [-6.076, 0.476, -0.616], [-3.038, 0.476, -0.616], [-10.634, 2.88, 0.616], [-7.596, 2.88, 0.616], [-4.557, 2.88, 0.616], [-1.519, 2.88, 0.616], [-12.153, 0.008, 1.156], [-9.115, 0.008, 1.156], [-6.076, 0.008, 1.156], [-3.038, 0.008, 1.156], [-12.153, 5.143, 1.445], [-9.115, 5.143, 1.445], [-6.076, 5.143, 1.445], [-3.038, 5.143, 1.445], [-12.153, 3.233, 1.775], [-9.115, 3.233, 1.775], [-6.076, 3.233, 1.775], [-3.038, 3.233, 1.775], [-12.153, 1.343, 2.462], [-9.115, 1.343, 2.462], [-6.076, 1.343, 2.462], [-3.038, 1.343, 2.462], [-10.634, 3.399, 3.178], [-7.596, 3.399, 3.178], [-4.557, 3.399, 3.178], [-1.519, 3.399, 3.178], [-10.634, 1.509, 3.866], [-7.596, 1.509, 3.866], [-4.557, 1.509, 3.866], [-1.519, 1.509, 3.866], [-12.153, 5.727, 4.196], [-9.115, 5.727, 4.196], [-6.076, 5.727, 4.196], [-3.038, 5.727, 4.196], [-10.634, 4.734, 4.484], [-7.596, 4.734, 4.484], [-4.557, 4.734, 4.484], [-1.519, 4.734, 4.484], [-12.153, 1.859, 5.023], [-9.116, 1.87, 5.014], [-6.076, 1.866, 5.024], [-3.039, 1.86, 5.029], [-10.631, 4.283, 6.255], [-7.599, 4.292, 6.262], [-4.564, 4.28, 6.262], [-1.521, 4.266, 6.249], [-9.119, 1.414, 6.787], [-12.157, 1.406, 6.802], [-6.076, 1.439, 6.81], [-3.039, 1.43, 6.818], [-7.596, 0.443, 7.103], [-10.632, 0.424, 7.105], [-1.526, 0.422, 7.114], [-4.56, 0.446, 7.134], [-3.036, 4.629, 7.413], [-9.118, 4.662, 7.42], [-6.086, 4.648, 7.426], [-12.151, 4.627, 7.412], [-9.116, 2.747, 8.086], [-12.148, 2.732, 8.105], [-6.099, 2.758, 8.125], [-3.043, 2.754, 8.135], [-1.496, 4.826, 8.766], [-4.586, 4.851, 8.807], [-10.633, 4.818, 8.797], [-7.608, 4.874, 8.808], [-10.612, 2.897, 9.513], [-7.642, 2.919, 9.496], [-1.505, 2.941, 9.556], [-4.552, 3.01, 9.605], [-1.524, 1.01, 9.962], [-7.628, 0.994, 9.973], [-10.658, 0.988, 9.984], [-4.579, 6.161, 10.129], [-1.542, 6.088, 10.118], [-6.075, 0.053, 10.133], [-10.657, 6.093, 10.141], [-4.559, 1.116, 10.026], [-9.112, 3.275, 10.635], [-12.102, 3.257, 10.637], [-6.187, 3.363, 10.629], [-2.984, 3.494, 10.638], [-4.776, 5.536, 11.867], [-1.388, 5.323, 11.826], [-10.835, 5.544, 11.918], [-7.447, 5.779, 11.974], [-6.309, 4.02, 12.549], [-9.163, 2.788, 12.601], [-11.9, 3.661, 12.642], [-2.989, 4.173, 12.684], [-4.566, 2.898, 12.525], [-4.353, 1.02, 13.125], [-10.904, 0.474, 13.168], [-9.223, 5.612, 13.358], [-1.565, 1.635, 13.346], [-7.121, 2.009, 14.138], [-4.589, 5.672, 15.109], [-11.798, 2.092, 15.241], [-1.737, 5.18, 15.267], [-8.337, 3.9, 15.323], [-11.209, 4.668, 15.33], [-2.599, 2.721, 15.413], [-9.063, 1.082, 15.433], [-5.813, 0.245, 15.474], [-5.258, 3.164, 15.535], [-12.758, 3.426, 17.542], [-9.255, 5.428, 17.465], [-4.147, 1.313, 17.463], [-10.842, 0.342, 17.45], [-7.273, 2.286, 17.48], [-3.619, 4.443, 17.518], [-1.4, 0.868, 17.062], [-10.033, 2.886, 17.566], [-6.431, 4.845, 17.529], [-11.833, 1.808, 19.604], [-8.24, 3.896, 19.544], [-4.648, 5.981, 19.567], [-11.163, 4.682, 19.603], [-6.066, 0.551, 19.538], [-2.541, 2.61, 19.58], [-1.742, 5.209, 19.595], [-8.905, 1.06, 19.569], [-5.306, 3.114, 19.545], [-12.83, 3.421, 21.671], [-9.171, 5.428, 21.648], [-4.185, 1.346, 21.671], [-10.782, 0.329, 21.763], [-7.253, 2.306, 21.559], [-3.679, 4.392, 21.62], [-1.423, 0.845, 21.704], [-10.033, 2.887, 21.674], [-6.422, 4.896, 21.674]]}}, {"contact_face": "(001)", "contact_strains_percent": [3.5, -6.8], "area_angstrom2": 74.5, "formula": "Ga102O106Zr24", "electron_barrier_eV": -0.06, "hole_barrier_eV": 4.24, "interface_energy_J_per_m2": -0.24, "rough_electron_barriers_at_the_semiconductors_upper_and_lower_faces_from_the_field_in_its_middle_eV": [-0.24, 0.12], "k_mesh": [4, 2, 1], "largest_force_eV_per_angstrom": 0.091, "relaxation_settled": true, "thickest_mixed_layer_angstrom": 0.2, "contact_atoms": 62, "contact_atoms_over_3.6_angstrom_from_the_semiconductors": 36, "structure_from_the_learned_potential": {"lattice_angstrom": [[-1.519, 6.128, 0.0], [-12.153, 0.0, 0.0], [-5.332, 1.281, 39.008]], "species": ["Ga", "Ga", "Ga", "Ga", "Ga", "Ga", "Ga", "Ga", "Ga", "Ga", "Ga", "Zr", "Zr", "Zr", "Zr", "O", "Zr", "O", "Zr", "Ga", "O", "O", "O", "O", "O", "O", "O", "O", "Ga", "Ga", "Ga", "Ga", "O", "O", "O", "O", "Ga", "Ga", "Ga", "Ga", "O", "O", "O", "O", "O", "O", "O", "O", "Ga", "Ga", "Ga", "Ga", "O", "O", "O", "O", "Ga", "Ga", "Ga", "Ga", "O", "O", "O", "O", "O", "O", "O", "O", "Ga", "Ga", "Ga", "Ga", "O", "O", "O", "O", "Ga", "Ga", "Ga", "Ga", "O", "O", "O", "O", "O", "O", "O", "O", "Ga", "Ga", "Ga", "Ga", "O", "O", "O", "O", "Ga", "Ga", "Ga", "Ga", "O", "O", "O", "O", "O", "O", "O", "O", "Ga", "Ga", "Ga", "Ga", "O", "O", "O", "O", "Ga", "Ga", "Ga", "Ga", "O", "O", "O", "O", "O", "O", "O", "O", "Ga", "Ga", "Ga", "Ga", "O", "O", "O", "O", "Ga", "Ga", "Ga", "Ga", "O", "O", "O", "O", "O", "O", "O", "O", "Ga", "Ga", "Ga", "Ga", "O", "O", "O", "O", "Ga", "Ga", "Ga", "Ga", "O", "O", "O", "O", "O", "O", "O", "O", "Ga", "Ga", "Ga", "Ga", "O", "Ga", "Ga", "O", "Ga", "Ga", "O", "O", "O", "O", "O", "O", "O", "O", "O", "O", "Zr", "Zr", "Ga", "Zr", "Zr", "Zr", "Zr", "Ga", "Ga", "Ga", "Ga", "Ga", "Ga", "Ga", "Ga", "Ga", "Ga", "Zr", "Zr", "Zr", "Zr", "Zr", "Zr", "Ga", "Ga", "Ga", "Ga", "Ga", "Ga", "Ga", "Ga", "Ga", "Ga", "Ga", "Ga", "Zr", "Zr", "Zr", "Zr", "Zr", "Zr", "Ga", "Ga", "Ga"], "cartesian_positions_angstrom": [[-11.072, 2.998, -15.608], [-6.913, 3.164, -15.614], [-5.057, 1.029, -15.558], [-1.001, 0.948, -15.492], [-8.317, 5.225, -15.547], [-2.904, 3.316, -15.398], [-8.988, 1.516, -15.414], [-13.063, 4.958, -15.338], [-4.838, 5.021, -15.375], [-10.567, 5.373, -14.676], [-3.013, 1.362, -13.653], [-5.357, 2.781, -13.384], [-9.142, 3.48, -13.332], [-12.637, 2.605, -13.246], [-2.976, 5.461, -12.712], [-11.977, 0.81, -12.664], [-6.404, 5.731, -12.64], [-6.255, 1.164, -12.636], [-11.986, 5.624, -12.418], [-8.087, 0.838, -12.34], [-7.474, 3.914, -12.05], [-10.858, 3.662, -12.005], [-4.617, 4.153, -11.948], [-1.386, 4.084, -11.882], [-3.05, 6.084, -10.739], [-4.587, 0.039, -10.72], [-7.636, 0.038, -10.628], [-10.569, 0.012, -10.523], [-7.576, 3.414, -10.188], [-4.548, 3.408, -10.182], [-10.658, 3.309, -10.128], [-1.537, 3.359, -10.112], [-3.053, 2.34, -10.11], [-6.061, 2.378, -10.04], [-9.088, 2.369, -10.033], [-12.196, 2.294, -10.013], [-3.042, 0.428, -9.579], [-12.187, 0.414, -9.508], [-6.1, 0.47, -9.524], [-9.074, 0.444, -9.397], [-7.591, 4.687, -8.859], [-4.562, 4.682, -8.854], [-1.533, 4.664, -8.823], [-10.632, 4.621, -8.817], [-1.536, 0.626, -8.174], [-4.557, 0.635, -8.18], [-10.63, 0.621, -8.097], [-7.583, 0.624, -8.098], [-6.078, 4.852, -7.431], [-3.048, 4.842, -7.407], [-9.108, 4.821, -7.407], [-12.151, 4.839, -7.394], [-3.04, 2.918, -7.209], [-6.072, 2.929, -7.191], [-12.161, 2.916, -7.18], [-9.11, 2.912, -7.175], [-4.558, 1.941, -6.818], [-1.526, 1.939, -6.809], [-10.638, 1.952, -6.782], [-7.585, 1.962, -6.779], [-1.528, 5.202, -6.279], [-10.628, 5.192, -6.276], [-7.589, 5.193, -6.286], [-4.562, 5.207, -6.286], [-10.635, 1.477, -5.037], [-7.594, 1.475, -5.038], [-4.558, 1.485, -5.058], [-1.522, 1.479, -5.054], [-1.519, 4.751, -4.484], [-10.634, 4.751, -4.484], [-7.596, 4.751, -4.484], [-4.557, 4.751, -4.484], [-12.153, 3.757, -4.196], [-9.115, 3.757, -4.196], [-6.076, 3.757, -4.196], [-3.038, 3.757, -4.196], [-12.153, 1.848, -3.866], [-9.115, 1.848, -3.866], [-6.076, 1.848, -3.866], [-3.038, 1.848, -3.866], [-1.519, 6.085, -3.178], [-10.634, 6.085, -3.178], [-7.596, 6.085, -3.178], [-4.557, 6.085, -3.178], [-10.634, 2.013, -2.462], [-7.596, 2.013, -2.462], [-4.557, 2.013, -2.462], [-1.519, 2.013, -2.462], [-10.634, 0.123, -1.775], [-7.596, 0.123, -1.775], [-4.557, 0.123, -1.775], [-1.519, 0.123, -1.775], [-12.153, 4.341, -1.445], [-9.115, 4.341, -1.445], [-6.076, 4.341, -1.445], [-3.038, 4.341, -1.445], [-10.634, 3.348, -1.156], [-7.596, 3.348, -1.156], [-4.557, 3.348, -1.156], [-1.519, 3.348, -1.156], [-12.153, 0.476, -0.616], [-9.115, 0.476, -0.616], [-6.076, 0.476, -0.616], [-3.038, 0.476, -0.616], [-10.634, 2.88, 0.616], [-7.596, 2.88, 0.616], [-4.557, 2.88, 0.616], [-1.519, 2.88, 0.616], [-12.153, 0.008, 1.156], [-9.115, 0.008, 1.156], [-6.076, 0.008, 1.156], [-3.038, 0.008, 1.156], [-12.153, 5.143, 1.445], [-9.115, 5.143, 1.445], [-6.076, 5.143, 1.445], [-3.038, 5.143, 1.445], [-12.153, 3.233, 1.775], [-9.115, 3.233, 1.775], [-6.076, 3.233, 1.775], [-3.038, 3.233, 1.775], [-12.153, 1.343, 2.462], [-9.115, 1.343, 2.462], [-6.076, 1.343, 2.462], [-3.038, 1.343, 2.462], [-10.634, 3.399, 3.178], [-7.596, 3.399, 3.178], [-4.557, 3.399, 3.178], [-1.519, 3.399, 3.178], [-10.634, 1.509, 3.866], [-7.596, 1.509, 3.866], [-4.557, 1.509, 3.866], [-1.519, 1.509, 3.866], [-12.153, 5.727, 4.196], [-9.115, 5.727, 4.196], [-6.076, 5.727, 4.196], [-3.038, 5.727, 4.196], [-10.634, 4.734, 4.484], [-7.596, 4.734, 4.484], [-4.557, 4.734, 4.484], [-1.519, 4.734, 4.484], [-12.151, 1.873, 5.053], [-9.114, 1.869, 5.064], [-6.078, 1.871, 5.059], [-3.038, 1.872, 5.053], [-10.632, 4.292, 6.288], [-7.606, 4.271, 6.279], [-4.559, 4.264, 6.269], [-1.511, 4.288, 6.279], [-12.153, 1.405, 6.8], [-3.039, 1.418, 6.808], [-6.073, 1.421, 6.815], [-9.11, 1.427, 6.822], [-4.558, 0.43, 7.191], [-1.521, 0.434, 7.201], [-10.629, 0.45, 7.226], [-7.592, 0.45, 7.235], [-6.077, 4.629, 7.386], [-3.039, 4.63, 7.394], [-12.151, 4.655, 7.408], [-9.119, 4.642, 7.415], [-12.141, 2.739, 8.137], [-3.031, 2.743, 8.142], [-6.083, 2.739, 8.172], [-9.124, 2.726, 8.196], [-4.564, 4.814, 8.794], [-7.613, 4.816, 8.81], [-1.518, 4.84, 8.814], [-10.601, 4.842, 8.85], [-1.484, 2.943, 9.51], [-10.671, 2.927, 9.542], [-7.59, 2.969, 9.564], [-4.567, 2.959, 9.552], [-4.558, 1.05, 10.017], [-4.577, 6.128, 10.067], [-7.575, 6.137, 10.07], [-1.547, 1.051, 10.068], [-1.55, 6.126, 10.117], [-10.592, 6.158, 10.123], [-10.636, 0.998, 10.165], [-7.551, 1.095, 10.171], [-3.002, 3.346, 10.651], [-12.15, 3.37, 10.676], [-9.156, 3.268, 10.74], [-6.091, 3.403, 10.728], [-4.478, 5.378, 11.781], [-7.728, 5.374, 11.778], [-1.697, 5.711, 11.954], [-10.428, 5.731, 11.974], [-2.674, 3.886, 12.555], [-9.528, 3.86, 12.6], [-12.183, 2.774, 12.628], [-6.106, 4.233, 12.651], [-7.119, 0.755, 13.009], [-1.99, 0.695, 13.06], [-10.622, 0.363, 13.081], [-4.534, 1.93, 13.122], [-10.206, 2.417, 15.003], [-8.154, 4.586, 15.015], [-4.059, 4.588, 15.026], [-6.383, 2.509, 15.043], [-4.497, 0.195, 15.026], [-12.217, 4.504, 15.097], [-2.276, 2.542, 15.085], [-0.354, 0.288, 15.209], [-8.593, 0.229, 15.208], [-2.167, 4.258, 17.268], [-6.191, 4.285, 17.186], [-10.214, 4.247, 17.191], [-2.406, 0.559, 17.134], [-6.441, 0.554, 17.169], [-10.513, 0.537, 17.218], [-4.307, 2.424, 17.139], [-8.335, 2.397, 17.165], [-12.393, 2.426, 17.139], [-2.296, 2.34, 19.296], [-6.35, 2.403, 19.268], [-10.344, 2.424, 19.256], [-4.164, 4.572, 19.302], [-8.17, 4.532, 19.265], [-12.216, 4.529, 19.259], [-0.473, 0.278, 19.294], [-4.454, 0.277, 19.291], [-8.484, 0.283, 19.254], [-2.144, 4.298, 21.294], [-6.261, 4.234, 21.383], [-10.204, 4.256, 21.338], [-2.433, 0.57, 21.516], [-6.459, 0.53, 21.342], [-10.455, 0.548, 21.273], [-4.318, 2.415, 21.291], [-8.351, 2.371, 21.636], [-12.389, 2.416, 21.33]]}, "structure_relaxed_in_r2scan": {"lattice_angstrom": [[-1.519, 6.128, 0.0], [-12.153, 0.0, 0.0], [-5.387, 1.207, 38.969]], "species": ["Ga", "Ga", "Ga", "Ga", "Ga", "Ga", "Ga", "Ga", "Ga", "Ga", "Ga", "Zr", "Zr", "Zr", "Zr", "O", "Zr", "O", "Zr", "Ga", "O", "O", "O", "O", "O", "O", "O", "O", "Ga", "Ga", "Ga", "Ga", "O", "O", "O", "O", "Ga", "Ga", "Ga", "Ga", "O", "O", "O", "O", "O", "O", "O", "O", "Ga", "Ga", "Ga", "Ga", "O", "O", "O", "O", "Ga", "Ga", "Ga", "Ga", "O", "O", "O", "O", "O", "O", "O", "O", "Ga", "Ga", "Ga", "Ga", "O", "O", "O", "O", "Ga", "Ga", "Ga", "Ga", "O", "O", "O", "O", "O", "O", "O", "O", "Ga", "Ga", "Ga", "Ga", "O", "O", "O", "O", "Ga", "Ga", "Ga", "Ga", "O", "O", "O", "O", "O", "O", "O", "O", "Ga", "Ga", "Ga", "Ga", "O", "O", "O", "O", "Ga", "Ga", "Ga", "Ga", "O", "O", "O", "O", "O", "O", "O", "O", "Ga", "Ga", "Ga", "Ga", "O", "O", "O", "O", "Ga", "Ga", "Ga", "Ga", "O", "O", "O", "O", "O", "O", "O", "O", "Ga", "Ga", "Ga", "Ga", "O", "O", "O", "O", "Ga", "Ga", "Ga", "Ga", "O", "O", "O", "O", "O", "O", "O", "O", "Ga", "Ga", "Ga", "Ga", "O", "Ga", "Ga", "O", "Ga", "Ga", "O", "O", "O", "O", "O", "O", "O", "O", "O", "O", "Zr", "Zr", "Ga", "Zr", "Zr", "Zr", "Zr", "Ga", "Ga", "Ga", "Ga", "Ga", "Ga", "Ga", "Ga", "Ga", "Ga", "Zr", "Zr", "Zr", "Zr", "Zr", "Zr", "Ga", "Ga", "Ga", "Ga", "Ga", "Ga", "Ga", "Ga", "Ga", "Ga", "Ga", "Ga", "Zr", "Zr", "Zr", "Zr", "Zr", "Zr", "Ga", "Ga", "Ga"], "cartesian_positions_angstrom": [[-11.034, 3.037, -15.588], [-6.882, 3.263, -15.588], [-4.938, 1.071, -15.505], [-1.063, 0.929, -15.466], [-8.274, 5.337, -15.449], [-2.897, 3.245, -15.402], [-8.921, 1.595, -15.298], [-13.07, 4.98, -15.298], [-4.749, 5.069, -15.376], [-10.58, 5.413, -14.67], [-3.008, 1.457, -13.476], [-5.366, 2.755, -13.344], [-9.148, 3.537, -13.302], [-12.656, 2.596, -13.311], [-2.95, 5.519, -12.729], [-11.977, 0.875, -12.582], [-6.371, 5.728, -12.712], [-6.264, 1.144, -12.603], [-12.01, 5.623, -12.447], [-8.069, 0.73, -12.347], [-7.49, 3.899, -11.993], [-10.859, 3.686, -11.969], [-4.617, 4.17, -11.961], [-1.404, 4.062, -11.875], [-3.057, 6.1, -10.708], [-4.589, 0.038, -10.707], [-7.629, 0.064, -10.57], [-10.581, 0.01, -10.492], [-7.582, 3.404, -10.178], [-4.553, 3.432, -10.204], [-10.664, 3.316, -10.133], [-1.533, 3.368, -10.13], [-3.062, 2.361, -10.04], [-6.053, 2.396, -9.967], [-9.098, 2.377, -9.943], [-12.196, 2.316, -9.899], [-3.056, 0.434, -9.605], [-12.19, 0.418, -9.529], [-6.077, 0.47, -9.549], [-9.09, 0.451, -9.402], [-7.59, 4.677, -8.82], [-4.564, 4.681, -8.83], [-1.539, 4.66, -8.794], [-10.634, 4.616, -8.781], [-1.536, 0.621, -8.145], [-4.561, 0.63, -8.15], [-10.626, 0.618, -8.056], [-7.593, 0.62, -8.064], [-6.08, 4.855, -7.443], [-3.05, 4.852, -7.425], [-9.109, 4.836, -7.418], [-12.154, 4.846, -7.405], [-3.042, 2.929, -7.135], [-6.074, 2.94, -7.112], [-12.163, 2.933, -7.088], [-9.111, 2.932, -7.09], [-4.56, 1.942, -6.818], [-1.527, 1.936, -6.812], [-10.638, 1.958, -6.778], [-7.589, 1.959, -6.778], [-1.532, 5.208, -6.258], [-10.63, 5.198, -6.253], [-7.587, 5.204, -6.262], [-4.563, 5.208, -6.267], [-10.634, 1.49, -5.01], [-7.593, 1.489, -5.011], [-4.557, 1.497, -5.033], [-1.523, 1.492, -5.029], [-1.519, 4.751, -4.484], [-10.634, 4.751, -4.484], [-7.596, 4.751, -4.484], [-4.557, 4.751, -4.484], [-12.153, 3.757, -4.196], [-9.115, 3.757, -4.196], [-6.076, 3.757, -4.196], [-3.038, 3.757, -4.196], [-12.153, 1.848, -3.866], [-9.115, 1.848, -3.866], [-6.076, 1.848, -3.866], [-3.038, 1.848, -3.866], [-1.519, 6.085, -3.178], [-10.634, 6.085, -3.178], [-7.596, 6.085, -3.178], [-4.557, 6.085, -3.178], [-10.634, 2.013, -2.462], [-7.596, 2.013, -2.462], [-4.557, 2.013, -2.462], [-1.519, 2.013, -2.462], [-10.634, 0.123, -1.775], [-7.596, 0.123, -1.775], [-4.557, 0.123, -1.775], [-1.519, 0.123, -1.775], [-12.153, 4.341, -1.445], [-9.115, 4.341, -1.445], [-6.076, 4.341, -1.445], [-3.038, 4.341, -1.445], [-10.634, 3.348, -1.156], [-7.596, 3.348, -1.156], [-4.557, 3.348, -1.156], [-1.519, 3.348, -1.156], [-12.153, 0.476, -0.616], [-9.115, 0.476, -0.616], [-6.076, 0.476, -0.616], [-3.038, 0.476, -0.616], [-10.634, 2.88, 0.616], [-7.596, 2.88, 0.616], [-4.557, 2.88, 0.616], [-1.519, 2.88, 0.616], [-12.153, 0.008, 1.156], [-9.115, 0.008, 1.156], [-6.076, 0.008, 1.156], [-3.038, 0.008, 1.156], [-12.153, 5.143, 1.445], [-9.115, 5.143, 1.445], [-6.076, 5.143, 1.445], [-3.038, 5.143, 1.445], [-12.153, 3.233, 1.775], [-9.115, 3.233, 1.775], [-6.076, 3.233, 1.775], [-3.038, 3.233, 1.775], [-12.153, 1.343, 2.462], [-9.115, 1.343, 2.462], [-6.076, 1.343, 2.462], [-3.038, 1.343, 2.462], [-10.634, 3.399, 3.178], [-7.596, 3.399, 3.178], [-4.557, 3.399, 3.178], [-1.519, 3.399, 3.178], [-10.634, 1.509, 3.866], [-7.596, 1.509, 3.866], [-4.557, 1.509, 3.866], [-1.519, 1.509, 3.866], [-12.153, 5.727, 4.196], [-9.115, 5.727, 4.196], [-6.076, 5.727, 4.196], [-3.038, 5.727, 4.196], [-10.634, 4.734, 4.484], [-7.596, 4.734, 4.484], [-4.557, 4.734, 4.484], [-1.519, 4.734, 4.484], [-12.153, 1.86, 5.028], [-9.114, 1.862, 5.032], [-6.077, 1.859, 5.033], [-3.036, 1.856, 5.03], [-10.631, 4.283, 6.265], [-7.602, 4.268, 6.257], [-4.553, 4.262, 6.249], [-1.51, 4.278, 6.254], [-12.154, 1.414, 6.805], [-3.038, 1.417, 6.812], [-6.07, 1.427, 6.819], [-9.108, 1.432, 6.816], [-4.557, 0.416, 7.113], [-1.518, 0.425, 7.148], [-10.626, 0.437, 7.128], [-7.591, 0.438, 7.144], [-6.073, 4.616, 7.4], [-3.033, 4.615, 7.405], [-12.149, 4.645, 7.415], [-9.115, 4.635, 7.42], [-12.145, 2.746, 8.117], [-3.018, 2.745, 8.116], [-6.075, 2.752, 8.138], [-9.122, 2.745, 8.148], [-4.562, 4.817, 8.772], [-7.605, 4.822, 8.792], [-1.512, 4.85, 8.772], [-10.603, 4.85, 8.817], [-1.488, 2.955, 9.548], [-10.653, 2.938, 9.56], [-7.587, 2.977, 9.586], [-4.554, 2.968, 9.606], [-4.548, 1.046, 9.924], [-4.58, 6.117, 10.072], [-7.566, 6.142, 10.078], [-1.545, 1.048, 10.082], [-1.529, 6.13, 10.094], [-10.591, 6.179, 10.102], [-10.63, 1.013, 10.004], [-7.543, 1.088, 10.028], [-2.99, 3.369, 10.634], [-12.138, 3.379, 10.656], [-9.143, 3.25, 10.728], [-6.089, 3.377, 10.718], [-4.494, 5.386, 11.772], [-7.687, 5.428, 11.779], [-1.637, 5.68, 11.88], [-10.394, 5.836, 11.928], [-2.697, 3.904, 12.633], [-9.478, 3.919, 12.634], [-12.129, 2.808, 12.674], [-6.106, 4.189, 12.702], [-7.162, 0.788, 13.009], [-1.891, 0.73, 12.899], [-10.628, 0.361, 13.127], [-4.474, 1.96, 13.214], [-10.092, 2.383, 14.948], [-8.111, 4.594, 15.03], [-4.118, 4.57, 15.029], [-6.435, 2.497, 15.055], [-4.517, 0.216, 15.075], [-12.257, 4.396, 14.984], [-2.303, 2.436, 15.047], [-0.421, 0.204, 15.153], [-8.628, 0.124, 15.175], [-2.173, 4.216, 17.219], [-6.192, 4.272, 17.217], [-10.252, 4.204, 17.163], [-2.434, 0.511, 17.179], [-6.505, 0.53, 17.173], [-10.55, 0.503, 17.161], [-4.33, 2.388, 17.042], [-8.366, 2.384, 17.218], [-12.424, 2.372, 17.067], [-2.315, 2.341, 19.283], [-6.35, 2.38, 19.273], [-10.403, 2.382, 19.242], [-4.156, 4.542, 19.311], [-8.202, 4.498, 19.259], [-12.245, 4.507, 19.242], [-0.467, 0.245, 19.284], [-4.476, 0.253, 19.297], [-8.539, 0.213, 19.231], [-2.149, 4.276, 21.312], [-6.245, 4.218, 21.391], [-10.238, 4.223, 21.333], [-2.436, 0.564, 21.488], [-6.514, 0.468, 21.322], [-10.501, 0.52, 21.276], [-4.349, 2.369, 21.283], [-8.371, 2.34, 21.484], [-12.409, 2.392, 21.353]]}}, {"contact_face": "(021)", "contact_strains_percent": [-2.5, -6.2], "area_angstrom2": 55.9, "formula": "Ga76O79Zr18", "electron_barrier_eV": 0.03, "hole_barrier_eV": 4.16, "interface_energy_J_per_m2": -0.32, "rough_electron_barriers_at_the_semiconductors_upper_and_lower_faces_from_the_field_in_its_middle_eV": [-0.4, 0.45], "k_mesh": [4, 4, 1], "largest_force_eV_per_angstrom": 0.081, "relaxation_settled": true, "thickest_mixed_layer_angstrom": 1.1, "contact_atoms": 46, "contact_atoms_over_3.6_angstrom_from_the_semiconductors": 22, "structure_from_the_learned_potential": {"lattice_angstrom": [[4.557, 6.128, 0.0], [-4.557, 6.128, 0.0], [0.399, 2.385, 38.812]], "species": ["Ga", "Ga", "Ga", "Ga", "Ga", "Ga", "Zr", "Ga", "Ga", "O", "O", "Zr", "Zr", "Zr", "Ga", "Zr", "O", "O", "O", "O", "O", "Ga", "O", "O", "Ga", "Ga", "Ga", "Ga", "O", "O", "O", "O", "O", "O", "Ga", "Ga", "Ga", "O", "O", "O", "Ga", "Ga", "Ga", "O", "O", "O", "O", "O", "O", "Ga", "Ga", "Ga", "O", "O", "O", "Ga", "Ga", "Ga", "O", "O", "O", "O", "O", "O", "Ga", "Ga", "Ga", "O", "O", "O", "Ga", "Ga", "Ga", "O", "O", "O", "O", "O", "O", "Ga", "Ga", "Ga", "O", "O", "O", "Ga", "Ga", "Ga", "O", "O", "O", "O", "O", "O", "Ga", "Ga", "Ga", "O", "O", "O", "Ga", "Ga", "Ga", "O", "O", "O", "O", "O", "O", "Ga", "Ga", "Ga", "O", "O", "O", "Ga", "Ga", "Ga", "O", "O", "O", "O", "O", "O", "Ga", "Ga", "O", "Ga", "Ga", "Ga", "O", "O", "Ga", "O", "O", "O", "O", "O", "Zr", "Zr", "Zr", "Ga", "O", "O", "Ga", "Ga", "Ga", "Zr", "Zr", "Ga", "Ga", "Ga", "Ga", "Ga", "Ga", "Zr", "Zr", "Ga", "Ga", "Zr", "Zr", "Ga", "Ga", "Ga", "Ga", "Ga", "Ga", "Zr", "Zr", "Ga", "Ga", "Zr", "Zr"], "cartesian_positions_angstrom": [[1.499, 8.986, -16.059], [-0.82, 5.855, -16.007], [-2.919, 7.468, -15.507], [-0.45, 10.741, -15.315], [-0.794, 3.416, -14.859], [1.663, 6.331, -14.77], [-0.508, 8.136, -14.258], [1.787, 3.642, -13.892], [-0.273, 0.67, -13.888], [-1.575, 6.665, -12.788], [0.851, 8.919, -12.757], [-3.194, 4.861, -12.625], [-0.052, 5.273, -12.559], [2.499, 7.921, -12.162], [3.14, 4.856, -12.103], [-2.888, 8.01, -11.769], [-1.534, 3.916, -11.677], [-3.119, 6.102, -10.806], [2.865, 6.299, -10.791], [0.054, 6.0, -10.703], [-0.036, 2.125, -10.423], [-0.099, 9.546, -10.353], [-1.487, 8.255, -10.28], [1.559, 8.448, -10.117], [-1.35, 3.294, -9.857], [-0.028, 0.352, -9.499], [-1.463, 6.513, -9.482], [1.477, 6.432, -9.43], [-0.032, 10.745, -8.865], [-1.52, 4.688, -8.763], [1.511, 4.697, -8.705], [-3.046, 6.72, -8.209], [3.081, 6.81, -8.204], [-0.028, 6.787, -8.151], [2.991, 4.778, -7.469], [0.073, 4.836, -7.38], [-3.054, 4.824, -7.386], [-0.021, 2.888, -7.261], [1.532, 9.032, -7.204], [-1.529, 9.008, -7.194], [-3.052, 8.053, -6.853], [-0.001, 8.088, -6.798], [3.038, 8.046, -6.788], [-1.505, 5.195, -6.278], [-0.029, 11.302, -6.3], [1.543, 5.264, -6.227], [3.041, 7.612, -5.039], [0.002, 7.621, -5.044], [-3.049, 7.618, -5.075], [-1.519, 4.751, -4.484], [0.0, 10.878, -4.484], [1.519, 4.751, -4.484], [-1.519, 9.885, -4.196], [0.0, 3.757, -4.196], [1.519, 9.885, -4.196], [-1.519, 7.976, -3.866], [0.0, 1.848, -3.866], [1.519, 7.976, -3.866], [-1.519, 6.085, -3.178], [0.0, 12.213, -3.178], [1.519, 6.085, -3.178], [3.038, 8.141, -2.462], [0.0, 8.141, -2.462], [-3.038, 8.141, -2.462], [3.038, 6.251, -1.775], [0.0, 6.251, -1.775], [-3.038, 6.251, -1.775], [3.038, 4.341, -1.445], [0.0, 4.341, -1.445], [-3.038, 4.341, -1.445], [-1.519, 3.348, -1.156], [0.0, 9.476, -1.156], [1.519, 3.348, -1.156], [-1.519, 6.604, -0.616], [0.0, 0.476, -0.616], [1.519, 6.604, -0.616], [-1.519, 2.88, 0.616], [0.0, 9.008, 0.616], [1.519, 2.88, 0.616], [-1.519, 6.136, 1.156], [0.0, 0.008, 1.156], [1.519, 6.136, 1.156], [3.038, 5.143, 1.445], [0.0, 5.143, 1.445], [-3.038, 5.143, 1.445], [-1.519, 9.361, 1.775], [0.0, 3.233, 1.775], [1.519, 9.361, 1.775], [-1.519, 7.471, 2.462], [0.0, 1.343, 2.462], [1.519, 7.471, 2.462], [-1.519, 3.399, 3.178], [0.0, 9.527, 3.178], [1.519, 3.399, 3.178], [3.038, 7.636, 3.866], [0.0, 7.636, 3.866], [-3.038, 7.636, 3.866], [3.038, 5.727, 4.196], [0.0, 5.727, 4.196], [-3.038, 5.727, 4.196], [-1.519, 4.734, 4.484], [0.0, 10.861, 4.484], [1.519, 4.734, 4.484], [-1.517, 7.97, 5.1], [0.007, 1.886, 5.047], [1.51, 8.021, 5.03], [-1.519, 4.322, 6.292], [0.009, 10.417, 6.298], [1.514, 4.275, 6.278], [1.514, 7.512, 6.754], [0.0, 1.426, 6.797], [-1.527, 7.499, 6.857], [3.039, 6.534, 7.047], [-3.061, 6.564, 7.272], [0.011, 6.559, 7.28], [3.034, 4.658, 7.379], [-3.022, 4.642, 7.433], [-0.012, 4.608, 7.426], [1.495, 8.855, 8.065], [0.035, 2.745, 8.126], [-1.523, 8.882, 8.222], [1.497, 4.8, 8.826], [-1.566, 4.731, 8.922], [-0.026, 10.921, 8.924], [0.054, 9.001, 9.339], [1.503, 2.967, 9.528], [3.037, 7.137, 9.59], [-1.54, 2.899, 9.597], [1.47, 6.242, 9.936], [0.031, 0.145, 10.046], [-0.197, 7.135, 10.117], [-2.916, 7.188, 10.139], [-1.597, 5.793, 10.529], [1.359, 9.076, 10.712], [-0.008, 3.034, 10.762], [-1.96, 9.582, 11.192], [1.605, 6.189, 11.763], [-0.026, 0.168, 11.936], [0.358, 7.904, 12.204], [1.069, 2.107, 12.322], [3.113, 4.961, 12.583], [-1.479, 4.574, 12.794], [-1.594, 7.448, 12.876], [0.055, 9.735, 13.039], [-1.326, 2.268, 14.021], [0.706, 4.497, 14.176], [1.408, 6.867, 14.68], [-1.431, 6.736, 14.883], [0.781, 9.757, 14.966], [0.807, 2.268, 15.512], [3.285, 5.399, 15.529], [-1.396, 4.235, 16.041], [-1.548, 9.178, 16.531], [-3.618, 6.037, 16.624], [0.413, 7.611, 16.793], [0.908, 4.88, 17.168], [3.096, 7.842, 17.144], [-1.318, 6.28, 18.01], [1.218, 9.7, 17.987], [1.293, 2.0, 18.567], [3.592, 5.08, 18.588], [-0.896, 3.784, 19.14], [1.384, 6.85, 19.238], [-0.869, 8.665, 19.674], [-3.252, 5.691, 19.899], [1.432, 4.371, 20.238], [-0.865, 1.33, 20.212], [-0.8, 6.174, 20.851], [1.475, 9.238, 20.841], [-2.866, 7.841, 21.551], [-0.606, 10.858, 21.572], [-0.398, 3.365, 22.168], [1.946, 6.436, 22.23]]}, "structure_relaxed_in_r2scan": {"lattice_angstrom": [[4.557, 6.128, 0.0], [-4.557, 6.128, 0.0], [0.477, 2.34, 38.776]], "species": ["Ga", "Ga", "Ga", "Ga", "Ga", "Ga", "Zr", "Ga", "Ga", "O", "O", "Zr", "Zr", "Zr", "Ga", "Zr", "O", "O", "O", "O", "O", "Ga", "O", "O", "Ga", "Ga", "Ga", "Ga", "O", "O", "O", "O", "O", "O", "Ga", "Ga", "Ga", "O", "O", "O", "Ga", "Ga", "Ga", "O", "O", "O", "O", "O", "O", "Ga", "Ga", "Ga", "O", "O", "O", "Ga", "Ga", "Ga", "O", "O", "O", "O", "O", "O", "Ga", "Ga", "Ga", "O", "O", "O", "Ga", "Ga", "Ga", "O", "O", "O", "O", "O", "O", "Ga", "Ga", "Ga", "O", "O", "O", "Ga", "Ga", "Ga", "O", "O", "O", "O", "O", "O", "Ga", "Ga", "Ga", "O", "O", "O", "Ga", "Ga", "Ga", "O", "O", "O", "O", "O", "O", "Ga", "Ga", "Ga", "O", "O", "O", "Ga", "Ga", "Ga", "O", "O", "O", "O", "O", "O", "Ga", "Ga", "O", "Ga", "Ga", "Ga", "O", "O", "Ga", "O", "O", "O", "O", "O", "Zr", "Zr", "Zr", "Ga", "O", "O", "Ga", "Ga", "Ga", "Zr", "Zr", "Ga", "Ga", "Ga", "Ga", "Ga", "Ga", "Zr", "Zr", "Ga", "Ga", "Zr", "Zr", "Ga", "Ga", "Ga", "Ga", "Ga", "Ga", "Zr", "Zr", "Ga", "Ga", "Zr", "Zr"], "cartesian_positions_angstrom": [[1.44, 9.038, -16.064], [-0.853, 5.86, -15.968], [-2.909, 7.444, -15.562], [-0.444, 10.771, -15.319], [-0.903, 3.451, -14.818], [1.646, 6.37, -14.713], [-0.547, 8.163, -14.169], [1.69, 3.563, -13.837], [-0.198, 0.732, -13.868], [-1.567, 6.737, -12.74], [0.811, 8.954, -12.725], [-3.177, 4.931, -12.625], [-0.076, 5.272, -12.586], [2.46, 7.923, -12.239], [3.082, 4.873, -12.14], [-2.856, 8.07, -11.685], [-1.554, 3.91, -11.649], [-3.097, 6.108, -10.763], [2.902, 6.315, -10.78], [0.05, 5.989, -10.683], [0.003, 2.154, -10.335], [-0.101, 9.563, -10.381], [-1.454, 8.26, -10.183], [1.558, 8.426, -10.113], [-1.375, 3.288, -9.89], [-0.03, 0.363, -9.518], [-1.449, 6.49, -9.495], [1.483, 6.437, -9.466], [-0.021, 10.761, -8.828], [-1.506, 4.658, -8.736], [1.525, 4.709, -8.69], [-3.034, 6.712, -8.17], [3.087, 6.8, -8.169], [-0.021, 6.772, -8.123], [3.005, 4.8, -7.477], [0.078, 4.845, -7.394], [-3.055, 4.836, -7.402], [-0.004, 2.904, -7.17], [1.532, 9.041, -7.143], [-1.524, 9.032, -7.117], [-3.04, 8.05, -6.854], [0.001, 8.082, -6.804], [3.045, 8.05, -6.79], [-1.505, 5.198, -6.257], [-0.019, 11.316, -6.271], [1.545, 5.272, -6.209], [3.041, 7.628, -5.016], [0.003, 7.634, -5.023], [-3.044, 7.629, -5.046], [-1.519, 4.751, -4.484], [0.0, 10.878, -4.484], [1.519, 4.751, -4.484], [-1.519, 9.885, -4.196], [0.0, 3.757, -4.196], [1.519, 9.885, -4.196], [-1.519, 7.976, -3.866], [0.0, 1.848, -3.866], [1.519, 7.976, -3.866], [-1.519, 6.085, -3.178], [0.0, 12.213, -3.178], [1.519, 6.085, -3.178], [3.038, 8.141, -2.462], [0.0, 8.141, -2.462], [-3.038, 8.141, -2.462], [3.038, 6.251, -1.775], [0.0, 6.251, -1.775], [-3.038, 6.251, -1.775], [3.038, 4.341, -1.445], [0.0, 4.341, -1.445], [-3.038, 4.341, -1.445], [-1.519, 3.348, -1.156], [0.0, 9.476, -1.156], [1.519, 3.348, -1.156], [-1.519, 6.604, -0.616], [0.0, 0.476, -0.616], [1.519, 6.604, -0.616], [-1.519, 2.88, 0.616], [0.0, 9.008, 0.616], [1.519, 2.88, 0.616], [-1.519, 6.136, 1.156], [0.0, 0.008, 1.156], [1.519, 6.136, 1.156], [3.038, 5.143, 1.445], [0.0, 5.143, 1.445], [-3.038, 5.143, 1.445], [-1.519, 9.361, 1.775], [0.0, 3.233, 1.775], [1.519, 9.361, 1.775], [-1.519, 7.471, 2.462], [0.0, 1.343, 2.462], [1.519, 7.471, 2.462], [-1.519, 3.399, 3.178], [0.0, 9.527, 3.178], [1.519, 3.399, 3.178], [3.038, 7.636, 3.866], [0.0, 7.636, 3.866], [-3.038, 7.636, 3.866], [3.038, 5.727, 4.196], [0.0, 5.727, 4.196], [-3.038, 5.727, 4.196], [-1.519, 4.734, 4.484], [0.0, 10.861, 4.484], [1.519, 4.734, 4.484], [-1.519, 7.964, 5.069], [0.005, 1.867, 5.024], [1.509, 8.002, 5.008], [-1.525, 4.288, 6.263], [0.0, 10.425, 6.275], [1.513, 4.277, 6.258], [1.503, 7.519, 6.763], [-0.004, 1.426, 6.804], [-1.533, 7.514, 6.858], [3.032, 6.536, 6.993], [-3.057, 6.547, 7.199], [-0.006, 6.541, 7.2], [3.028, 4.66, 7.387], [-3.02, 4.624, 7.44], [-0.026, 4.592, 7.436], [1.44, 8.859, 8.042], [0.065, 2.745, 8.099], [-1.527, 8.89, 8.189], [1.495, 4.817, 8.795], [-1.56, 4.716, 8.879], [-0.037, 10.939, 8.887], [0.028, 9.018, 9.366], [1.514, 2.975, 9.549], [3.032, 7.163, 9.549], [-1.542, 2.926, 9.681], [1.475, 6.252, 9.927], [0.015, 0.157, 10.039], [-0.179, 7.157, 10.092], [-2.928, 7.186, 10.11], [-1.59, 5.811, 10.559], [1.363, 9.099, 10.706], [0.011, 3.012, 10.76], [-1.901, 9.579, 11.108], [1.624, 6.168, 11.73], [-0.044, 0.142, 11.903], [0.375, 7.896, 12.221], [1.096, 2.051, 12.33], [3.111, 4.949, 12.604], [-1.768, 4.668, 12.923], [-1.562, 7.46, 12.842], [-0.024, 9.67, 13.076], [-1.298, 2.236, 13.988], [0.645, 4.489, 14.03], [1.442, 6.816, 14.689], [-1.453, 6.648, 14.878], [0.849, 9.824, 14.944], [0.842, 2.262, 15.481], [3.292, 5.395, 15.511], [-1.296, 4.15, 15.974], [-1.531, 9.196, 16.527], [-3.641, 6.047, 16.629], [0.401, 7.626, 16.747], [0.935, 4.871, 17.183], [3.1, 7.828, 17.156], [-1.326, 6.246, 17.958], [1.24, 9.719, 17.948], [1.301, 2.001, 18.577], [3.612, 5.096, 18.608], [-0.873, 3.772, 19.145], [1.394, 6.857, 19.227], [-0.856, 8.669, 19.671], [-3.225, 5.688, 19.866], [1.466, 4.356, 20.253], [-0.85, 1.309, 20.254], [-0.768, 6.144, 20.801], [1.501, 9.238, 20.818], [-2.828, 7.823, 21.532], [-0.571, 10.86, 21.57], [-0.376, 3.359, 22.186], [1.965, 6.432, 22.275]]}}], "notes_on_the_results": {"notes": ["in cells 1, 2 and 3 one or more of the contact's atoms have at least four O neighbours, as in their oxide, which the mixed layer's thickness can miss; the barrier is that of this reacted interface", "at electron barriers under 0.31 eV the Fermi level is inside r²SCAN's own conduction band, whose electrons may hold the barrier up", "a negative interface energy may mean that the two crystals gain by reacting, or may come from where a free chemical potential was put in its range. The barrier is that of the arrangements found, and another search could give a different one", "the search could add or remove atoms at the chemical potentials given, as if from a reservoir, and the interface energy includes what that gained; had the two crystals been their only source, with pure elements left over, the same cells would give 0.55 J/m², or less if those elements reacted in turn", "the valence edge is the highest level on the k-mesh, without spin–orbit coupling, so the gap and the hole barrier may be a little over this method's converged values"]}, "run_times": ["structure search with the learned potential PET-MAD, 4 runs (168 to 232 atoms): 643 to 925 s each on 16 vCPUs (AMD EPYC, Intel Xeon).", "r²SCAN relaxation, 3 runs (173 to 232 atoms): 191 to 468 s each on 16 vCPUs (AMD EPYC, Intel Xeon).", "r²SCAN single point (232 atoms): 941 s on 16 vCPUs (AMD EPYC).", "r²SCAN single point, 2 runs (173 to 232 atoms): 178 to 190 s each on 16 vCPUs (AMD EPYC)."]}